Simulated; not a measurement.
{"formula": "Y3CoAl3Sn2", "space_group": "P-62m", "property": "relaxed structure and formation energy", "method": {"name": "r²SCAN", "program": "dft", "known_error": "On magnetic metals in our tests, it missed measured formation enthalpies by 0.08 eV per atom and volumes by 2% on average. Its competing phases and elements may have used any of our builds. Put on one zero, their energies agreed within 0.13 meV per atom in nine of ten, but about one magnetic run in fifty ended in another state."}, "notes": ["A learned potential took the relaxation's first steps, and DFT finished it. No distortion of lower symmetry was looked for, except any that an order of spins or orbitals brings, so the crystal may be unstable against one.", "The values with spin–orbit coupling rest on a further run, with no atom moved and the spins started along c. All the others leave it out.", "The hull is built from a list of measured and predicted phases of these elements, in the same method. Most of those were relaxed by a learned potential and then loosely by DFT, which in a few left the potential's cell as it was.", "In our tests the cohesive energies of 22 transition metals missed by 0.4 eV per atom on average, and a compound carries its elements' errors in proportion.", "The states at the Fermi level are averaged over about 0.1 eV.", "Our list of phases has no other structure of this formula, so none was compared.", "r²SCAN puts the magnetic metals Cr, Fe and Co too low in energy beside many of their compounds, so one that has been made can seem unstable, most of all where that element is among its competing phases. In our tests, the formation energies of CoSb, Co₂P, Zr₂Co, HfCo₂, FeGe, FeSi and Cr₃Si lay about 0.1 to 0.2 eV per atom above measured ones, but those of Pt's alloys with Cr or Fe (CrPt₃, FePt, FePt₃ and Fe₃Pt) lay about as far below. r²SCAN puts grey tin, the reference for Sn, about 0.1 eV per atom too far below white tin, the metal (against the real difference in Mehl et al., arXiv:2010.07168). So a metal's formation energy can be about 0.1 eV too high for each Sn atom, as our fit to measured intermetallics also finds, with a wide scatter. That changes its energy above the hull only where elemental Sn is a competing phase."], "caution": "Some of these results are doubtful; see the notes after them.", "values": {"formation_energy_eV_per_atom": -0.643, "energy_above_hull_meV_per_atom": 57, "cohesive_energy_eV_per_atom": 4.46, "band_gap_eV": 0.0, "states_at_fermi_level_per_eV_per_atom": 0.32, "unenhanced_sommerfeld_coefficient_mJ_per_K2_per_mol_of_atoms": 0.76, "density_g_per_cm3": 5.55, "volume_Å3_per_atom": 21.39, "magnetic_order": "antiferromagnetic", "kind_of_order_is_decided_in_this_method": false, "net_moment_μB_per_formula_unit": 0.0, "formation_energy_with_spin_orbit_eV_per_atom": -0.645, "band_gap_with_spin_orbit_eV": 0.0, "states_at_fermi_level_with_spin_orbit_per_eV_per_atom": 0.32, "dimensions_of_bonding": 3, "is_polar": false, "nearest_neighbours_Å": {"Co–Al": 2.64, "Y–Co": 2.77, "Al–Sn": 2.92}, "neighbours": {"Y": "1 Co at 2.77 Å, 4 Sn at 3.10 Å and 6 Al (4 at 3.21 and 2 at 3.59 Å)", "Co": "6 Al at 2.64 Å and 3 Y at 2.77 Å", "Al": "2 Co at 2.64 Å, 2 Al at 2.70 Å, 2 Sn at 2.92 Å and 6 Y (4 at 3.21 and 2 at 3.59 Å)", "Sn": "3 Al at 2.92 Å and 6 Y at 3.10 Å"}, "shortest_distances_of_other_pairs_Å": {"Y–Y": 3.89}, "lowest_mixture_of_other_formulas": [{"formula": "Y2Co3Al9", "space_group": "Cmcm", "share_of_atoms": 0.518, "formation_energy_eV_per_atom": -0.534, "structure_is_from": "the Materials Project"}, {"formula": "Y5Sn4", "space_group": "Pnma", "share_of_atoms": 0.333, "formation_energy_eV_per_atom": -0.891, "structure_is_from": "the Materials Project"}, {"formula": "YSn", "space_group": "Cmcm", "share_of_atoms": 0.148, "formation_energy_eV_per_atom": -0.853, "structure_is_by_analogy": true}], "energy_above_that_mixture_meV_per_atom": 57}, "structure": {"cell": {"a": 7.214, "c": 4.272}, "sites": [["Y", "3f", 0.3834, 0, 0], ["Co", "1a", 0, 0, 0], ["Al", "3g", 0.7842, 0, 0.5], ["Sn", "2d", "1/3", "2/3", 0.5]], "relaxed_in": "r²SCAN", "before_relaxation": {"source": "a calculated one from the Alexandria database", "space_group": "P-62m", "cell": {"a": 7.229, "c": 4.283}, "sites": [["Y", "3f", 0.3848, 0, 0], ["Co", "1a", 0, 0, 0], ["Al", "3g", 0.7828, 0, 0.5], ["Sn", "2d", "1/3", "2/3", 0.5]]}}, "notes_on_the_results": {"notes": ["The formation energy is relative to hcp Y (ferromagnetic in r²SCAN, unlike the real metal; the moments lower that metal by about 40 meV per Y atom), ferromagnetic fcc Co (lower in r²SCAN than its usual form), fcc Al and grey Sn.", "The magnetic order is undecided, since the lowest states are too close to rank with confidence. DFT often gives a metal weak moments that the real one lacks, so this one's may not be real."]}, "run_times": {"relaxation_and_ground_state": ["The learned potential PET-OMat, first guess at the structure, which DFT may not use (9 atoms): 10 s on 4 vCPUs (AMD EPYC).", "r²SCAN single point, 9 runs: from 11 s (9 atoms, 200 k-points, light settings) to 90 s (9 atoms, 588 k-points, spin-polarised) on 4 vCPUs (AMD EPYC), summing to 6.1 min.", "r²SCAN single point, 3 runs (18 atoms, spin-polarised): from 25 s (294 k-points) to 43 s (144 k-points, light settings) on 16 vCPUs (AMD EPYC), summing to 98 s.", "r²SCAN relaxation, 3 runs (9 atoms, spin-polarised, 5 steps): from 14 s (243 k-points) to 26 s (225 k-points) on 16 vCPUs (AMD EPYC), summing to 56 s.", "r²SCAN single point with band energies (18 atoms, 294 k-points, bands at 72 k-points, spin-polarised): 43 s on 16 vCPUs (AMD EPYC).", "r²SCAN single point with density of states, 2 runs (18 atoms, 4×4×4 k-mesh, 8×8×8 k-mesh for the density of states, spin-polarised): 28 to 29 s each on 16 vCPUs (AMD EPYC).", "r²SCAN+SOC single point with density of states (18 atoms, 4×4×4 k-mesh, 8×8×8 k-mesh for the density of states): 86 s on 16 vCPUs (AMD EPYC).", "Together these used 1.9 vCPU-hours."]}}